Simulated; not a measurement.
{"material": "Al on AlN(0001)", "family": "contacts to nitride semiconductors", "design": {"semiconductor": "AlN", "face": "(0001)", "contact": "Al"}, "name": "Al on AlN(0001)", "semiconductor": "AlN", "semiconductor_face": "(0001)", "contact": "Al", "contact_structure": "fcc", "contact_space_group": "Fm-3m", "spin": "none, so any magnetic order is left out", "terminating_element": null, "segregated_element": null, "method": "Periodic cells of alternating semiconductor and contact, each with two interfaces and its own orientation of the contact, which takes the strain. The learned potential PET-MAD chose each cell's endings and arrangement. Our DFT code then relaxed all but the semiconductor's middle in r²SCAN (PAW, 480 eV). A barrier joins r²SCAN's Fermi level to the bulk's HSE06 band edges through the electrostatic potential in that middle, with spin–orbit coupling in the valence edge. It is the named face's, and the interface energy is the mean of that face's and the opposite one's. The interface energy is against the bulk semiconductor and the strained contact, whose strain energy is the learned potential's, at the chemical potentials given, which are in the middle of any range that is left free, and against the pure element for any added atoms. That with no reservoir has each cell at the potentials that favour it least, of those that the two crystals allow. A relaxation has settled once its forces are under 0.12 eV/Å and the next step promises under 0.03 eV, or once they are under 0.35 eV/Å and two steps have gained under 0.03 eV.", "check_against_measurements": {"summary": "This method failed its comparison with measurements on such contacts. Against published electron barriers of 13 contacts on GaN and AlN, it was 1.16 eV off (root mean square), though studies of n-type and p-type layers differ by more than that among themselves. Within one study, the difference between two contacts was 1.00 eV off, which is worse than the 0.42 eV of predicting none. AlGaN₂, BN, most compounds and interface energies are unchecked. That comparison came before the search was made to favour stoichiometric faces, and a rerun of most of its cases was still worse than predicting none. The calculated gaps of GaN and AlN are 3.15 and 5.61 eV, against a measured 3.43 (Liu et al., MRS Proceedings) and 6.02 (Physical Review B 82, 075208, 2010). So these values are this method's, and aren't known to be a real contact's.", "properties": {}}, "notes": ["on this polar face the barrier is rough, as the potential's slope in the semiconductor's middle is followed in a straight line to the face", "every interface is clean and at 0 K; the search lets the outer 3 to 4 Å of each crystal mix, which for a reactive metal can take up most or all of the contact, as that may be only 11 Å thick", "the search is short and can miss the lowest arrangement, and the barriers have no image lowering or band bending", "the k-mesh is shifted to leave out the zone's centre, so states at a band's very edge aren't sampled; a negative barrier means that the Fermi level lies in the band, and its size is rough", "VASP supplied the band edges' small steps from the k-mesh to the true extrema, and the spin–orbit shift", "in choosing the cells, any more or less N than a stoichiometric face has was priced at whichever end of the semiconductor's range of chemical potentials favours it least", "the search could add or remove outer atoms, so the element that meets the contact needn't be the one that usually ends this face"], "electron_barrier_eV": 2.37, "hole_barrier_eV": 3.24, "hse06_band_gap_eV": 5.61, "interface_energy_J_per_m2": 1.55, "interface_energy_with_no_reservoir_J_per_m2": 1.55, "values_are": "means over the cells", "cells_without_a_result": 0, "barrier_standard_error_eV": 0.14, "barrier_standard_error_is": "from the 0.27 eV by which such a contact's cells usually scatter", "chemical_potentials_against_the_elements_eV": {"Al": 0.0, "N": -3.26}, "cells": [{"contact_face": "(111)", "contact_strains_percent": [-3.0, -3.0], "area_angstrom2": 58.5, "formula": "Al115N63", "electron_barrier_eV": 2.36, "hole_barrier_eV": 3.24, "interface_energy_J_per_m2": 1.45, "rough_electron_barrier_at_the_opposite_face_eV": 2.06, "k_mesh": [4, 4, 1], "largest_force_eV_per_angstrom": 0.074, "relaxation_settled": true, "thickest_mixed_layer_angstrom": 0.0, "contact_atoms": 52, "contact_atoms_over_3.6_angstrom_from_the_semiconductors": 36, "structure_from_the_learned_potential": {"lattice_angstrom": [[-1.553, 8.069, 0.0], [-6.212, -5.38, 0.0], [0.448, -0.241, 36.89]], "species": ["Al", "Al", "Al", "Al", "Al", "Al", "Al", "Al", "Al", "Al", "Al", "Al", "Al", "Al", "Al", "Al", "N", "N", "N", "N", "N", "N", "N", "Al", "Al", "Al", "Al", "Al", "Al", "Al", "N", "N", "N", "N", "N", "N", "N", "Al", "Al", "Al", "Al", "Al", "Al", "Al", "N", "N", "N", "N", "N", "N", "N", "Al", "Al", "Al", "Al", "Al", "Al", "Al", "N", "N", "N", "N", "N", "N", "N", "Al", "Al", "Al", "Al", "Al", "Al", "Al", "N", "N", "N", "N", "N", "N", "N", "Al", "Al", "Al", "Al", "Al", "Al", "Al", "N", "N", "N", "N", "N", "N", "N", "Al", "Al", "Al", "Al", "Al", "Al", "Al", "N", "N", "N", "N", "N", "N", "N", "Al", "Al", "Al", "Al", "Al", "Al", "Al", "N", "N", "N", "N", "N", "N", "N", "Al", "Al", "Al", "Al", "Al", "Al", "Al", "N", "N", "N", "N", "N", "N", "N", "Al", "Al", "Al", "Al", "Al", "Al", "Al", "Al", "Al", "Al", "Al", "Al", "Al", "Al", "Al", "Al", "Al", "Al", "Al", "Al", "Al", "Al", "Al", "Al", "Al", "Al", "Al", "Al", "Al", "Al", "Al", "Al", "Al", "Al", "Al", "Al", "Al", "Al", "Al", "Al", "Al", "Al", "Al"], "cartesian_positions_angstrom": [[-5.118, -2.396, -14.718], [-2.972, -0.649, -14.671], [-5.562, 0.305, -14.673], [-1.455, 3.912, -14.571], [-4.093, 4.75, -14.561], [-6.118, 2.972, -14.55], [-3.493, 2.054, -14.484], [-1.956, 6.552, -14.345], [-0.945, 1.183, -14.385], [-7.601, 2.747, -12.206], [-3.452, 0.151, -12.217], [-1.662, 2.659, -12.188], [-4.663, 2.845, -12.183], [-4.446, -2.672, -12.188], [-6.293, -0.223, -12.187], [-2.98, 5.223, -12.181], [-7.759, 2.691, -10.308], [-3.125, 0.012, -10.309], [-4.642, -2.688, -10.266], [-1.556, 2.671, -10.27], [-3.095, 5.382, -10.272], [-6.222, -0.02, -10.269], [-4.662, 2.696, -10.263], [-1.561, -0.885, -9.702], [-6.203, -3.587, -9.673], [-6.214, 1.781, -9.672], [-3.114, 1.791, -9.654], [-4.661, -0.899, -9.654], [-4.65, 4.487, -9.642], [-1.555, 4.469, -9.643], [-1.555, -0.892, -7.81], [-6.21, -3.588, -7.791], [-6.215, 1.79, -7.791], [-3.108, 1.79, -7.779], [-4.658, -0.897, -7.78], [-4.656, 4.484, -7.772], [-1.554, 4.478, -7.772], [-0.003, -0.002, -7.173], [-3.105, 5.386, -7.166], [-3.104, -0.002, -7.165], [-4.662, 2.687, -7.164], [-4.66, -2.691, -7.162], [-6.212, -0.0, -7.163], [-1.552, 2.684, -7.162], [-4.661, -2.691, -5.28], [-6.212, 0.0, -5.28], [-3.105, -0.002, -5.281], [-4.66, 2.688, -5.28], [-0.002, -0.002, -5.286], [-1.553, 2.687, -5.279], [-3.106, 5.382, -5.281], [-6.212, -3.588, -4.671], [-1.553, 4.482, -4.672], [-4.659, -0.897, -4.671], [-6.213, 1.793, -4.672], [-1.553, -0.896, -4.67], [-3.107, 1.792, -4.672], [-4.659, 4.483, -4.673], [-6.212, -3.586, -2.781], [-1.553, 4.483, -2.781], [-4.659, -0.897, -2.781], [-6.212, 1.793, -2.781], [-1.553, -0.897, -2.781], [-3.106, 1.793, -2.781], [-4.659, 4.483, -2.781], [-4.659, -2.69, -2.193], [-6.212, 0.0, -2.193], [-3.106, 0.0, -2.193], [-4.659, 2.69, -2.193], [0.0, 0.0, -2.193], [-1.553, 2.69, -2.193], [-3.106, 5.38, -2.193], [-4.659, -2.69, -0.294], [-6.212, 0.0, -0.294], [-3.106, 0.0, -0.294], [-4.659, 2.69, -0.294], [0.0, 0.0, -0.294], [-1.553, 2.69, -0.294], [-3.106, 5.38, -0.294], [-6.212, -3.586, 0.294], [-1.553, 4.483, 0.294], [-4.659, -0.897, 0.294], [-6.212, 1.793, 0.294], [-1.553, -0.897, 0.294], [-3.106, 1.793, 0.294], [-4.659, 4.483, 0.294], [-6.212, -3.586, 2.193], [-1.553, 4.483, 2.193], [-4.659, -0.897, 2.193], [-6.212, 1.793, 2.193], [-1.553, -0.897, 2.193], [-3.106, 1.793, 2.193], [-4.659, 4.483, 2.193], [-4.659, -2.69, 2.781], [-6.212, 0.0, 2.781], [-3.106, 0.0, 2.781], [-4.659, 2.69, 2.781], [0.0, 0.0, 2.781], [-1.553, 2.69, 2.781], [-3.106, 5.38, 2.781], [-4.659, -2.69, 4.692], [-6.212, 0.0, 4.691], [-3.105, -0.0, 4.692], [-4.659, 2.69, 4.692], [0.001, -0.0, 4.691], [-1.552, 2.691, 4.691], [-3.105, 5.381, 4.691], [-6.212, -3.587, 5.26], [-1.553, 4.484, 5.262], [-4.659, -0.895, 5.26], [-6.212, 1.793, 5.262], [-1.552, -0.896, 5.262], [-3.106, 1.794, 5.259], [-4.658, 4.484, 5.26], [-3.105, 1.794, 7.175], [-4.655, 4.485, 7.178], [-6.212, -3.588, 7.178], [-4.66, -0.893, 7.178], [-1.55, -0.894, 7.181], [-6.21, 1.792, 7.181], [-1.554, 4.485, 7.181], [-4.658, -2.688, 7.728], [-3.105, 0.002, 7.733], [-4.657, 2.691, 7.733], [-1.553, 2.691, 7.734], [-3.106, 5.384, 7.739], [-6.213, -0.001, 7.741], [-7.761, 2.691, 7.74], [-4.66, -2.688, 9.644], [-3.108, 0.003, 9.657], [-4.655, 2.692, 9.658], [-1.554, 2.688, 9.659], [-3.111, 5.391, 9.67], [-7.753, 2.69, 9.672], [-6.219, -0.007, 9.674], [-4.665, 4.49, 10.246], [-3.105, 1.793, 10.245], [-4.661, -0.902, 10.25], [-6.206, -3.582, 10.249], [-1.551, -0.877, 10.255], [-6.195, 1.784, 10.258], [-1.574, 4.478, 10.258], [-2.058, 0.626, 12.831], [-4.632, 1.526, 12.832], [-2.559, 3.311, 12.834], [-6.734, -0.295, 12.846], [-3.088, 6.044, 12.853], [-7.191, 2.404, 12.855], [-4.154, -1.155, 12.932], [-5.123, 4.227, 12.934], [-6.188, -3.004, 12.936], [-1.524, 6.309, 15.201], [-5.669, 2.714, 15.221], [-2.552, -0.86, 15.219], [-1.013, 3.625, 15.217], [-5.152, 0.039, 15.224], [-3.59, 4.515, 15.218], [-3.08, 1.826, 15.217], [-0.494, 0.925, 15.226], [-4.631, -2.656, 15.237], [-1.526, 2.127, 17.565], [-3.592, 0.342, 17.573], [-1.007, -0.566, 17.6], [-5.672, -1.455, 17.583], [-3.07, -2.358, 17.576], [-2.039, 4.814, 17.585], [-5.151, -4.155, 17.588], [-4.107, 3.025, 17.568], [-6.187, 1.238, 17.606], [-2.033, 0.639, 19.963], [-4.104, -1.151, 19.882], [-3.06, 5.999, 19.95], [-6.208, -2.956, 19.927], [-5.156, 4.218, 19.92], [-2.561, 3.324, 19.973], [-7.228, 2.425, 19.997], [-4.619, 1.55, 19.941], [-6.7, -0.253, 19.946]]}, "structure_relaxed_in_r2scan": {"lattice_angstrom": [[-1.553, 8.069, 0.0], [-6.212, -5.38, 0.0], [0.516, -0.308, 36.942]], "species": ["Al", "Al", "Al", "Al", "Al", "Al", "Al", "Al", "Al", "Al", "Al", "Al", "Al", "Al", "Al", "Al", "N", "N", "N", "N", "N", "N", "N", "Al", "Al", "Al", "Al", "Al", "Al", "Al", "N", "N", "N", "N", "N", "N", "N", "Al", "Al", "Al", "Al", "Al", "Al", "Al", "N", "N", "N", "N", "N", "N", "N", "Al", "Al", "Al", "Al", "Al", "Al", "Al", "N", "N", "N", "N", "N", "N", "N", "Al", "Al", "Al", "Al", "Al", "Al", "Al", "N", "N", "N", "N", "N", "N", "N", "Al", "Al", "Al", "Al", "Al", "Al", "Al", "N", "N", "N", "N", "N", "N", "N", "Al", "Al", "Al", "Al", "Al", "Al", "Al", "N", "N", "N", "N", "N", "N", "N", "Al", "Al", "Al", "Al", "Al", "Al", "Al", "N", "N", "N", "N", "N", "N", "N", "Al", "Al", "Al", "Al", "Al", "Al", "Al", "N", "N", "N", "N", "N", "N", "N", "Al", "Al", "Al", "Al", "Al", "Al", "Al", "Al", "Al", "Al", "Al", "Al", "Al", "Al", "Al", "Al", "Al", "Al", "Al", "Al", "Al", "Al", "Al", "Al", "Al", "Al", "Al", "Al", "Al", "Al", "Al", "Al", "Al", "Al", "Al", "Al", "Al", "Al", "Al", "Al", "Al", "Al", "Al"], "cartesian_positions_angstrom": [[-5.117, -2.314, -14.707], [-2.989, -0.571, -14.688], [-5.564, 0.375, -14.679], [-1.471, 3.984, -14.543], [-4.089, 4.832, -14.563], [-6.119, 3.051, -14.488], [-3.501, 2.131, -14.524], [-1.966, 6.614, -14.358], [-0.946, 1.252, -14.397], [-7.642, 2.765, -12.172], [-3.404, 0.153, -12.188], [-1.675, 2.666, -12.146], [-4.633, 2.813, -12.143], [-4.479, -2.714, -12.163], [-6.257, -0.152, -12.163], [-2.989, 5.238, -12.149], [-7.758, 2.691, -10.27], [-3.119, 0.007, -10.274], [-4.641, -2.701, -10.24], [-1.556, 2.672, -10.226], [-3.092, 5.379, -10.235], [-6.222, -0.016, -10.24], [-4.661, 2.691, -10.217], [-1.559, -0.889, -9.695], [-6.202, -3.588, -9.667], [-6.212, 1.78, -9.668], [-3.111, 1.786, -9.648], [-4.66, -0.905, -9.669], [-4.647, 4.482, -9.643], [-1.551, 4.47, -9.645], [-1.554, -0.894, -7.783], [-6.208, -3.591, -7.766], [-6.215, 1.788, -7.766], [-3.107, 1.786, -7.753], [-4.658, -0.901, -7.766], [-4.654, 4.482, -7.75], [-1.552, 4.475, -7.751], [-0.002, -0.004, -7.175], [-3.102, 5.383, -7.171], [-3.105, -0.006, -7.171], [-4.661, 2.686, -7.17], [-4.658, -2.693, -7.17], [-6.21, -0.004, -7.171], [-1.552, 2.682, -7.168], [-4.66, -2.692, -5.271], [-6.21, -0.002, -5.272], [-3.105, -0.004, -5.272], [-4.66, 2.688, -5.271], [-0.001, -0.002, -5.274], [-1.552, 2.686, -5.27], [-3.104, 5.381, -5.272], [-6.211, -3.589, -4.679], [-1.552, 4.481, -4.681], [-4.658, -0.899, -4.679], [-6.212, 1.791, -4.68], [-1.552, -0.898, -4.678], [-3.106, 1.79, -4.68], [-4.658, 4.482, -4.681], [-6.212, -3.586, -2.781], [-1.553, 4.483, -2.781], [-4.659, -0.897, -2.781], [-6.212, 1.793, -2.781], [-1.553, -0.897, -2.781], [-3.106, 1.793, -2.781], [-4.659, 4.483, -2.781], [-4.659, -2.69, -2.193], [-6.212, 0.0, -2.193], [-3.106, 0.0, -2.193], [-4.659, 2.69, -2.193], [0.0, 0.0, -2.193], [-1.553, 2.69, -2.193], [-3.106, 5.38, -2.193], [-4.659, -2.69, -0.294], [-6.212, 0.0, -0.294], [-3.106, 0.0, -0.294], [-4.659, 2.69, -0.294], [0.0, 0.0, -0.294], [-1.553, 2.69, -0.294], [-3.106, 5.38, -0.294], [-6.212, -3.586, 0.294], [-1.553, 4.483, 0.294], [-4.659, -0.897, 0.294], [-6.212, 1.793, 0.294], [-1.553, -0.897, 0.294], [-3.106, 1.793, 0.294], [-4.659, 4.483, 0.294], [-6.212, -3.586, 2.193], [-1.553, 4.483, 2.193], [-4.659, -0.897, 2.193], [-6.212, 1.793, 2.193], [-1.553, -0.897, 2.193], [-3.106, 1.793, 2.193], [-4.659, 4.483, 2.193], [-4.659, -2.69, 2.781], [-6.212, 0.0, 2.781], [-3.106, 0.0, 2.781], [-4.659, 2.69, 2.781], [0.0, 0.0, 2.781], [-1.553, 2.69, 2.781], [-3.106, 5.38, 2.781], [-4.66, -2.684, 4.681], [-6.214, 0.006, 4.68], [-3.107, 0.005, 4.68], [-4.661, 2.696, 4.68], [-0.001, 0.005, 4.68], [-1.554, 2.696, 4.68], [-3.107, 5.386, 4.68], [-6.213, -3.581, 5.27], [-1.555, 4.49, 5.271], [-4.661, -0.89, 5.27], [-6.214, 1.799, 5.271], [-1.554, -0.89, 5.271], [-3.108, 1.8, 5.266], [-4.66, 4.49, 5.27], [-3.109, 1.806, 7.162], [-4.66, 4.497, 7.17], [-6.215, -3.577, 7.17], [-4.664, -0.883, 7.17], [-1.554, -0.883, 7.172], [-6.215, 1.803, 7.172], [-1.557, 4.497, 7.172], [-4.662, -2.676, 7.757], [-3.11, 0.016, 7.755], [-4.66, 2.702, 7.755], [-1.559, 2.701, 7.754], [-3.109, 5.395, 7.764], [-6.217, 0.011, 7.764], [-7.766, 2.701, 7.764], [-4.666, -2.669, 9.654], [-3.114, 0.023, 9.653], [-4.66, 2.709, 9.652], [-1.561, 2.705, 9.651], [-3.112, 5.408, 9.674], [-7.762, 2.704, 9.676], [-6.224, 0.013, 9.676], [-4.667, 4.503, 10.273], [-3.112, 1.814, 10.298], [-4.663, -0.876, 10.278], [-6.22, -3.566, 10.273], [-1.564, -0.858, 10.284], [-6.198, 1.808, 10.288], [-1.572, 4.489, 10.287], [-2.011, 0.606, 12.854], [-4.617, 1.468, 12.856], [-2.586, 3.295, 12.838], [-6.732, -0.316, 12.892], [-3.086, 6.013, 12.902], [-7.166, 2.365, 12.919], [-4.131, -1.182, 12.943], [-5.136, 4.188, 12.928], [-6.18, -3.006, 12.929], [-1.518, 6.244, 15.271], [-5.667, 2.64, 15.285], [-2.546, -0.929, 15.275], [-1.008, 3.565, 15.27], [-5.147, -0.034, 15.269], [-3.592, 4.449, 15.254], [-3.081, 1.756, 15.244], [-0.487, 0.863, 15.272], [-4.629, -2.727, 15.291], [-1.511, 2.068, 17.62], [-3.576, 0.284, 17.642], [-1.001, -0.623, 17.648], [-5.648, -1.514, 17.638], [-3.062, -2.418, 17.626], [-2.027, 4.746, 17.646], [-5.138, -4.209, 17.633], [-4.095, 2.962, 17.628], [-6.168, 1.175, 17.654], [-2.015, 0.605, 19.996], [-4.081, -1.186, 19.92], [-3.029, 5.967, 20.003], [-6.172, -3.006, 19.988], [-5.118, 4.168, 19.972], [-2.532, 3.276, 20.033], [-7.191, 2.374, 20.059], [-4.593, 1.501, 19.994], [-6.678, -0.302, 20.011]]}}, {"contact_face": "(100)", "contact_strains_percent": [-3.7, -4.7], "area_angstrom2": 58.5, "formula": "Al118N63", "electron_barrier_eV": 2.42, "hole_barrier_eV": 3.19, "interface_energy_J_per_m2": 1.44, "rough_electron_barrier_at_the_opposite_face_eV": 1.95, "k_mesh": [6, 4, 1], "largest_force_eV_per_angstrom": 0.019, "relaxation_settled": true, "thickest_mixed_layer_angstrom": 0.0, "contact_atoms": 55, "contact_atoms_over_3.6_angstrom_from_the_semiconductors": 36, "structure_from_the_learned_potential": {"lattice_angstrom": [[0.0, 5.38, 0.0], [-10.871, -2.69, 0.0], [-5.196, -3.831, 37.628]], "species": ["Al", "Al", "Al", "Al", "Al", "Al", "Al", "Al", "Al", "Al", "Al", "Al", "Al", "Al", "Al", "N", "N", "N", "N", "N", "N", "N", "Al", "Al", "Al", "Al", "Al", "Al", "Al", "N", "N", "N", "N", "N", "N", "N", "Al", "Al", "Al", "Al", "Al", "Al", "Al", "N", "N", "N", "N", "N", "N", "N", "Al", "Al", "Al", "Al", "Al", "Al", "Al", "N", "N", "N", "N", "N", "N", "N", "Al", "Al", "Al", "Al", "Al", "Al", "Al", "N", "N", "N", "N", "N", "N", "N", "Al", "Al", "Al", "Al", "Al", "Al", "Al", "N", "N", "N", "N", "N", "N", "N", "Al", "Al", "Al", "Al", "Al", "Al", "Al", "N", "N", "N", "N", "N", "N", "N", "Al", "Al", "Al", "Al", "Al", "Al", "Al", "N", "N", "N", "N", "N", "N", "N", "Al", "Al", "Al", "Al", "Al", "Al", "Al", "N", "N", "N", "N", "N", "N", "N", "Al", "Al", "Al", "Al", "Al", "Al", "Al", "Al", "Al", "Al", "Al", "Al", "Al", "Al", "Al", "Al", "Al", "Al", "Al", "Al", "Al", "Al", "Al", "Al", "Al", "Al", "Al", "Al", "Al", "Al", "Al", "Al", "Al", "Al", "Al", "Al", "Al", "Al", "Al", "Al", "Al", "Al", "Al", "Al", "Al", "Al", "Al"], "cartesian_positions_angstrom": [[-7.555, -1.341, -14.326], [-4.873, 4.036, -14.326], [-4.873, 1.323, -14.299], [-10.283, -1.342, -14.316], [-7.556, 1.327, -14.297], [-2.146, 1.336, -14.312], [-2.144, 4.04, -14.309], [-10.283, 1.336, -14.307], [-6.213, -0.037, -12.274], [-3.211, 0.008, -12.197], [-9.22, 0.001, -12.197], [-8.207, 2.717, -12.163], [-4.22, 2.712, -12.165], [-0.222, 0.008, -12.15], [-1.338, 2.69, -12.148], [-6.211, -0.003, -10.348], [-7.787, 2.689, -10.299], [-4.636, 2.688, -10.298], [-3.109, 0.0, -10.28], [-9.315, -0.0, -10.28], [-0.019, -0.001, -10.245], [-1.533, 2.689, -10.243], [-6.212, 1.796, -9.722], [-4.667, -0.896, -9.679], [-7.757, -0.895, -9.679], [-3.091, 1.786, -9.644], [-9.333, 1.786, -9.645], [-10.857, -0.9, -9.635], [-1.568, 4.48, -9.636], [-6.211, 1.792, -7.828], [-4.665, -0.895, -7.802], [-7.759, -0.896, -7.802], [-3.105, 1.79, -7.776], [-9.318, 1.791, -7.776], [-10.864, -0.899, -7.765], [-1.559, 4.481, -7.766], [-6.212, 0.006, -7.176], [-4.665, 2.69, -7.177], [-7.758, 2.689, -7.177], [-9.31, -0.003, -7.157], [-3.114, -0.003, -7.157], [-1.552, 2.687, -7.151], [-0.001, -0.003, -7.151], [-9.314, -0.002, -5.278], [-6.212, 0.002, -5.291], [-7.761, 2.69, -5.292], [-3.111, -0.002, -5.278], [-4.663, 2.689, -5.291], [0.001, -0.002, -5.273], [-1.554, 2.688, -5.273], [0.001, 1.793, -4.668], [-7.762, -0.898, -4.672], [-9.314, 1.793, -4.67], [-4.662, -0.898, -4.672], [-6.212, 1.793, -4.672], [-1.555, 4.482, -4.667], [-3.11, 1.793, -4.67], [0.0, 1.793, -2.781], [-7.765, -0.897, -2.781], [-9.318, 1.793, -2.781], [-4.659, -0.897, -2.781], [-6.212, 1.793, -2.781], [-1.553, 4.483, -2.781], [-3.106, 1.793, -2.781], [-9.318, 0.0, -2.193], [-6.212, 0.0, -2.193], [-7.765, 2.69, -2.193], [-3.106, 0.0, -2.193], [-4.659, 2.69, -2.193], [0.0, 0.0, -2.193], [-1.553, 2.69, -2.193], [-9.318, 0.0, -0.294], [-6.212, 0.0, -0.294], [-7.765, 2.69, -0.294], [-3.106, 0.0, -0.294], [-4.659, 2.69, -0.294], [0.0, 0.0, -0.294], [-1.553, 2.69, -0.294], [0.0, 1.793, 0.294], [-7.765, -0.897, 0.294], [-9.318, 1.793, 0.294], [-4.659, -0.897, 0.294], [-6.212, 1.793, 0.294], [-1.553, 4.483, 0.294], [-3.106, 1.793, 0.294], [0.0, 1.793, 2.193], [-7.765, -0.897, 2.193], [-9.318, 1.793, 2.193], [-4.659, -0.897, 2.193], [-6.212, 1.793, 2.193], [-1.553, 4.483, 2.193], [-3.106, 1.793, 2.193], [-9.318, 0.0, 2.781], [-6.212, 0.0, 2.781], [-7.765, 2.69, 2.781], [-3.106, 0.0, 2.781], [-4.659, 2.69, 2.781], [0.0, 0.0, 2.781], [-1.553, 2.69, 2.781], [-9.317, 0.0, 4.691], [-6.213, -0.0, 4.69], [-7.765, 2.69, 4.691], [-3.105, -0.001, 4.69], [-4.659, 2.69, 4.69], [0.0, 0.001, 4.691], [-1.552, 2.69, 4.691], [0.001, 1.793, 5.262], [-7.765, -0.896, 5.262], [-9.318, 1.793, 5.262], [-4.659, -0.896, 5.26], [-6.212, 1.793, 5.26], [-1.552, 4.483, 5.261], [-3.106, 1.793, 5.259], [-3.104, 1.794, 7.175], [-6.212, 1.794, 7.176], [-4.658, -0.895, 7.177], [-1.551, 4.485, 7.178], [-9.317, 1.794, 7.181], [0.001, 1.793, 7.18], [-7.765, -0.895, 7.18], [-4.658, 2.69, 7.731], [-1.553, 2.691, 7.735], [-3.105, 0.001, 7.735], [-7.764, 2.691, 7.737], [-6.211, 0.001, 7.736], [-9.318, 0.001, 7.741], [-10.87, 2.69, 7.741], [-4.659, 2.686, 9.648], [-1.557, 2.687, 9.654], [-3.104, 0.0, 9.659], [-7.762, 2.687, 9.658], [-6.213, -0.0, 9.661], [-10.869, 2.689, 9.666], [-9.32, -0.002, 9.667], [-3.11, 1.796, 10.236], [-6.209, 1.796, 10.238], [-4.658, -0.908, 10.25], [-0.004, 1.794, 10.246], [-9.317, 1.793, 10.25], [-7.76, -0.904, 10.253], [-1.558, 4.475, 10.254], [-3.276, 4.218, 12.801], [-5.971, -1.162, 12.81], [-0.581, 4.207, 12.87], [-8.66, -1.176, 12.889], [-8.74, 1.518, 12.945], [-0.503, 1.523, 12.954], [-5.998, 1.538, 12.967], [-3.247, 1.54, 12.968], [-4.621, 2.906, 14.935], [-4.618, 0.187, 14.944], [-1.895, 2.897, 14.948], [-7.345, 2.893, 14.953], [-1.907, 0.185, 14.953], [-7.33, 0.185, 14.958], [-10.063, 2.871, 14.967], [-10.045, 0.184, 14.967], [-3.27, 1.54, 17.036], [-5.963, 1.54, 17.042], [-8.666, 1.538, 17.054], [-0.517, 4.227, 17.052], [-3.25, 4.228, 17.043], [-5.985, -1.151, 17.043], [-8.717, -1.152, 17.048], [-0.567, 1.538, 17.045], [-4.615, 2.888, 19.136], [-7.331, 2.888, 19.138], [-10.051, 2.889, 19.138], [-1.903, 0.198, 19.134], [-4.618, 0.198, 19.135], [-7.333, 0.194, 19.14], [-10.051, 0.192, 19.138], [-1.9, 2.883, 19.134], [-5.949, -1.142, 21.247], [-8.674, -1.147, 21.251], [-0.536, 1.538, 21.248], [-3.269, 1.544, 21.244], [-5.996, 1.547, 21.24], [-8.709, 1.545, 21.224], [-0.54, 4.233, 21.208], [-3.238, 4.237, 21.228]]}, "structure_relaxed_in_r2scan": {"lattice_angstrom": [[0.0, 5.38, 0.0], [-10.871, -2.69, 0.0], [-5.241, -3.847, 37.537]], "species": ["Al", "Al", "Al", "Al", "Al", "Al", "Al", "Al", "Al", "Al", "Al", "Al", "Al", "Al", "Al", "N", "N", "N", "N", "N", "N", "N", "Al", "Al", "Al", "Al", "Al", "Al", "Al", "N", "N", "N", "N", "N", "N", "N", "Al", "Al", "Al", "Al", "Al", "Al", "Al", "N", "N", "N", "N", "N", "N", "N", "Al", "Al", "Al", "Al", "Al", "Al", "Al", "N", "N", "N", "N", "N", "N", "N", "Al", "Al", "Al", "Al", "Al", "Al", "Al", "N", "N", "N", "N", "N", "N", "N", "Al", "Al", "Al", "Al", "Al", "Al", "Al", "N", "N", "N", "N", "N", "N", "N", "Al", "Al", "Al", "Al", "Al", "Al", "Al", "N", "N", "N", "N", "N", "N", "N", "Al", "Al", "Al", "Al", "Al", "Al", "Al", "N", "N", "N", "N", "N", "N", "N", "Al", "Al", "Al", "Al", "Al", "Al", "Al", "N", "N", "N", "N", "N", "N", "N", "Al", "Al", "Al", "Al", "Al", "Al", "Al", "Al", "Al", "Al", "Al", "Al", "Al", "Al", "Al", "Al", "Al", "Al", "Al", "Al", "Al", "Al", "Al", "Al", "Al", "Al", "Al", "Al", "Al", "Al", "Al", "Al", "Al", "Al", "Al", "Al", "Al", "Al", "Al", "Al", "Al", "Al", "Al", "Al", "Al", "Al", "Al"], "cartesian_positions_angstrom": [[-7.543, -1.342, -14.286], [-4.853, 4.041, -14.282], [-4.841, 1.326, -14.261], [-10.264, -1.348, -14.287], [-7.543, 1.332, -14.258], [-2.103, 1.334, -14.294], [-2.125, 4.039, -14.29], [-10.285, 1.336, -14.301], [-6.21, -0.041, -12.261], [-3.141, 0.016, -12.167], [-9.279, 0.023, -12.165], [-8.211, 2.718, -12.145], [-4.212, 2.71, -12.139], [-0.19, -0.004, -12.109], [-1.368, 2.698, -12.102], [-6.214, -0.003, -10.33], [-7.787, 2.69, -10.274], [-4.641, 2.69, -10.272], [-3.114, 0.0, -10.233], [-9.315, -0.0, -10.233], [-0.025, 0.002, -10.187], [-1.532, 2.692, -10.183], [-6.214, 1.796, -9.73], [-4.669, -0.894, -9.685], [-7.759, -0.895, -9.686], [-3.092, 1.788, -9.646], [-9.336, 1.788, -9.648], [-10.858, -0.898, -9.626], [-1.569, 4.482, -9.626], [-6.214, 1.79, -7.809], [-4.669, -0.896, -7.781], [-7.758, -0.897, -7.782], [-3.11, 1.792, -7.752], [-9.318, 1.792, -7.753], [-10.864, -0.896, -7.733], [-1.563, 4.484, -7.733], [-6.214, 0.005, -7.184], [-4.668, 2.689, -7.185], [-7.759, 2.689, -7.185], [-9.309, -0.002, -7.165], [-3.118, -0.002, -7.164], [-1.554, 2.688, -7.159], [-0.001, -0.002, -7.159], [-9.312, -0.001, -5.268], [-6.213, 0.004, -5.282], [-7.761, 2.691, -5.282], [-3.113, -0.001, -5.268], [-4.665, 2.691, -5.281], [0.001, -0.003, -5.263], [-1.555, 2.687, -5.263], [0.001, 1.792, -4.678], [-7.762, -0.897, -4.681], [-9.314, 1.793, -4.68], [-4.663, -0.897, -4.681], [-6.213, 1.794, -4.681], [-1.556, 4.482, -4.678], [-3.11, 1.793, -4.68], [0.0, 1.793, -2.781], [-7.765, -0.897, -2.781], [-9.318, 1.793, -2.781], [-4.659, -0.897, -2.781], [-6.212, 1.793, -2.781], [-1.553, 4.483, -2.781], [-3.106, 1.793, -2.781], [-9.318, 0.0, -2.193], [-6.212, 0.0, -2.193], [-7.765, 2.69, -2.193], [-3.106, 0.0, -2.193], [-4.659, 2.69, -2.193], [0.0, 0.0, -2.193], [-1.553, 2.69, -2.193], [-9.318, 0.0, -0.294], [-6.212, 0.0, -0.294], [-7.765, 2.69, -0.294], [-3.106, 0.0, -0.294], [-4.659, 2.69, -0.294], [0.0, 0.0, -0.294], [-1.553, 2.69, -0.294], [0.0, 1.793, 0.294], [-7.765, -0.897, 0.294], [-9.318, 1.793, 0.294], [-4.659, -0.897, 0.294], [-6.212, 1.793, 0.294], [-1.553, 4.483, 0.294], [-3.106, 1.793, 0.294], [0.0, 1.793, 2.193], [-7.765, -0.897, 2.193], [-9.318, 1.793, 2.193], [-4.659, -0.897, 2.193], [-6.212, 1.793, 2.193], [-1.553, 4.483, 2.193], [-3.106, 1.793, 2.193], [-9.318, 0.0, 2.781], [-6.212, 0.0, 2.781], [-7.765, 2.69, 2.781], [-3.106, 0.0, 2.781], [-4.659, 2.69, 2.781], [0.0, 0.0, 2.781], [-1.553, 2.69, 2.781], [-9.316, 0.002, 4.68], [-6.21, 0.002, 4.68], [-7.763, 2.692, 4.681], [-3.105, 0.002, 4.68], [-4.658, 2.692, 4.681], [0.002, 0.002, 4.68], [-1.551, 2.692, 4.681], [0.002, 1.796, 5.273], [-7.763, -0.894, 5.274], [-9.316, 1.795, 5.273], [-4.657, -0.894, 5.274], [-6.21, 1.795, 5.274], [-1.551, 4.486, 5.273], [-3.104, 1.795, 5.272], [-3.103, 1.795, 7.172], [-6.209, 1.796, 7.174], [-4.656, -0.892, 7.175], [-1.549, 4.488, 7.173], [-9.314, 1.798, 7.173], [0.004, 1.798, 7.172], [-7.761, -0.892, 7.176], [-4.655, 2.694, 7.762], [-1.55, 2.694, 7.761], [-3.102, 0.003, 7.768], [-7.761, 2.694, 7.766], [-6.209, 0.003, 7.771], [-9.314, 0.005, 7.768], [-10.866, 2.695, 7.766], [-4.653, 2.692, 9.661], [-1.551, 2.694, 9.658], [-3.1, 0.004, 9.676], [-7.757, 2.694, 9.667], [-6.208, 0.005, 9.68], [-10.863, 2.698, 9.668], [-9.314, 0.007, 9.671], [-3.099, 1.803, 10.274], [-6.205, 1.805, 10.277], [-4.653, -0.906, 10.299], [0.004, 1.802, 10.281], [-9.315, 1.8, 10.286], [-7.76, -0.9, 10.298], [-1.546, 4.478, 10.293], [-3.278, 4.204, 12.833], [-5.974, -1.179, 12.84], [-0.583, 4.208, 12.862], [-8.67, -1.169, 12.886], [-8.74, 1.523, 12.927], [-0.509, 1.521, 12.92], [-5.996, 1.524, 12.954], [-3.244, 1.517, 12.944], [-4.623, 2.882, 14.913], [-4.62, 0.17, 14.923], [-1.906, 2.877, 14.913], [-7.35, 2.875, 14.924], [-1.903, 0.17, 14.929], [-7.348, 0.172, 14.928], [-10.066, 2.868, 14.929], [-10.068, 0.18, 14.931], [-3.277, 1.531, 17.012], [-5.994, 1.526, 17.009], [-8.703, 1.523, 17.02], [-0.542, 4.211, 17.023], [-3.256, 4.218, 17.013], [-5.98, -1.166, 17.001], [-8.719, -1.171, 17.004], [-0.565, 1.523, 17.018], [-4.632, 2.876, 19.083], [-7.357, 2.87, 19.081], [-10.068, 2.876, 19.092], [-1.914, 0.18, 19.097], [-4.626, 0.186, 19.077], [-7.347, 0.183, 19.076], [-10.066, 0.188, 19.096], [-1.916, 2.874, 19.095], [-5.974, -1.161, 21.169], [-8.698, -1.167, 21.202], [-0.566, 1.526, 21.21], [-3.3, 1.529, 21.2], [-6.018, 1.532, 21.168], [-8.728, 1.524, 21.182], [-0.555, 4.221, 21.166], [-3.256, 4.222, 21.18]]}}, {"contact_face": "(311)", "contact_strains_percent": [-0.5, -4.7], "area_angstrom2": 50.1, "formula": "Al88N54", "electron_barrier_eV": 2.24, "hole_barrier_eV": 3.36, "interface_energy_J_per_m2": 1.69, "rough_electron_barrier_at_the_opposite_face_eV": 1.92, "k_mesh": [4, 4, 1], "largest_force_eV_per_angstrom": 0.092, "relaxation_settled": true, "thickest_mixed_layer_angstrom": 0.0, "contact_atoms": 36, "contact_atoms_over_3.6_angstrom_from_the_semiconductors": 23, "structure_from_the_learned_potential": {"lattice_angstrom": [[-6.212, 0.0, 0.0], [1.553, -8.069, 0.0], [1.881, 0.145, 34.201]], "species": ["Al", "Al", "Al", "Al", "Al", "Al", "Al", "Al", "Al", "Al", "N", "N", "N", "N", "N", "N", "Al", "Al", "Al", "Al", "Al", "Al", "N", "N", "N", "N", "N", "N", "Al", "Al", "Al", "Al", "Al", "Al", "N", "N", "N", "N", "N", "N", "Al", "Al", "Al", "Al", "Al", "Al", "N", "N", "N", "N", "N", "N", "Al", "Al", "Al", "Al", "Al", "Al", "N", "N", "N", "N", "N", "N", "Al", "Al", "Al", "Al", "Al", "Al", "N", "N", "N", "N", "N", "N", "Al", "Al", "Al", "Al", "Al", "Al", "N", "N", "N", "N", "N", "N", "Al", "Al", "Al", "Al", "Al", "Al", "N", "N", "N", "N", "N", "N", "Al", "Al", "Al", "Al", "Al", "Al", "N", "N", "N", "N", "N", "N", "Al", "Al", "Al", "Al", "Al", "Al", "Al", "Al", "Al", "Al", "Al", "Al", "Al", "Al", "Al", "Al", "Al", "Al", "Al", "Al", "Al", "Al", "Al", "Al", "Al", "Al", "Al", "Al", "Al", "Al"], "cartesian_positions_angstrom": [[-0.281, -3.236, -14.158], [-2.854, -7.355, -14.145], [-4.677, -5.286, -14.156], [-2.311, -1.276, -14.16], [1.386, -8.003, -12.306], [-4.499, -2.819, -12.28], [-0.203, -5.402, -12.182], [-2.918, -5.332, -12.166], [-1.771, -2.874, -12.11], [-1.351, -7.847, -12.113], [-6.212, -0.002, -10.349], [-4.66, -2.698, -10.326], [0.003, -5.369, -10.266], [-1.546, -8.066, -10.249], [-3.107, -5.393, -10.252], [-1.558, -2.692, -10.241], [-4.667, -0.903, -9.708], [-4.661, -6.286, -9.677], [-1.54, -0.898, -9.661], [0.01, -3.58, -9.664], [-3.125, -3.593, -9.641], [-1.552, -6.269, -9.625], [-4.662, -0.898, -7.813], [-1.547, -0.896, -7.787], [-4.66, -6.285, -7.792], [0.005, -3.585, -7.784], [-3.113, -3.586, -7.772], [-1.552, -6.275, -7.763], [-3.108, -0.006, -7.172], [-6.208, -0.003, -7.166], [-1.552, -2.69, -7.166], [-4.663, -2.683, -7.162], [0.005, -5.38, -7.162], [-3.112, -5.382, -7.16], [-3.109, -5.381, -5.278], [-4.66, -2.687, -5.28], [0.002, -5.38, -5.279], [-1.553, -2.691, -5.282], [-3.108, -0.004, -5.285], [0.002, -0.001, -5.282], [-4.659, -6.278, -4.67], [-0.0, -3.587, -4.671], [-1.553, -6.278, -4.674], [-3.107, -3.586, -4.672], [-4.659, -0.897, -4.669], [-1.553, -0.898, -4.674], [-4.659, -6.276, -2.781], [0.0, -3.586, -2.781], [-1.553, -6.276, -2.781], [-3.106, -3.586, -2.781], [-4.659, -0.897, -2.781], [-1.553, -0.897, -2.781], [-3.106, -5.38, -2.193], [-4.659, -2.69, -2.193], [0.0, -5.38, -2.193], [-1.553, -2.69, -2.193], [-3.106, 0.0, -2.193], [0.0, 0.0, -2.193], [-3.106, -5.38, -0.294], [-4.659, -2.69, -0.294], [0.0, -5.38, -0.294], [-1.553, -2.69, -0.294], [-3.106, 0.0, -0.294], [0.0, 0.0, -0.294], [-4.659, -6.276, 0.294], [0.0, -3.586, 0.294], [-1.553, -6.276, 0.294], [-3.106, -3.586, 0.294], [-4.659, -0.897, 0.294], [-1.553, -0.897, 0.294], [-4.659, -6.276, 2.193], [0.0, -3.586, 2.193], [-1.553, -6.276, 2.193], [-3.106, -3.586, 2.193], [-4.659, -0.897, 2.193], [-1.553, -0.897, 2.193], [-3.106, -5.38, 2.781], [-4.659, -2.69, 2.781], [0.0, -5.38, 2.781], [-1.553, -2.69, 2.781], [-3.106, 0.0, 2.781], [0.0, 0.0, 2.781], [-3.109, -5.38, 4.694], [-4.663, -2.689, 4.692], [0.002, -5.377, 4.692], [-1.55, -2.692, 4.694], [-3.105, -0.004, 4.696], [-0.001, 0.002, 4.691], [-4.662, -6.277, 5.262], [0.001, -3.588, 5.267], [-1.551, -6.274, 5.251], [-3.108, -3.583, 5.252], [-4.664, -0.897, 5.258], [-1.548, -0.899, 5.26], [-1.551, -6.273, 7.163], [-3.112, -3.578, 7.167], [-4.667, -0.895, 7.18], [-1.542, -0.901, 7.184], [-4.662, -6.28, 7.187], [0.005, -3.59, 7.199], [-3.104, 0.002, 7.704], [-3.103, -5.372, 7.71], [-1.559, -2.696, 7.736], [-0.005, -5.387, 7.746], [-4.654, -2.682, 7.741], [-4.658, -8.066, 7.751], [-1.553, -8.068, 9.606], [-3.1, -5.356, 9.614], [-1.575, -2.712, 9.661], [-0.019, -5.404, 9.688], [-4.649, -2.662, 9.692], [-4.657, -8.066, 9.716], [-1.568, -0.911, 10.228], [-1.588, -6.294, 10.23], [0.008, -3.595, 10.235], [-4.629, -6.251, 10.258], [-4.636, -0.864, 10.233], [-3.125, -3.598, 10.255], [-4.741, -4.866, 12.637], [-2.793, -6.894, 12.648], [-2.328, -0.827, 12.768], [-0.411, -2.85, 12.757], [-2.894, -3.295, 13.662], [-4.8, -1.208, 13.757], [-0.951, -5.303, 13.794], [1.022, -7.252, 13.877], [-3.397, -5.611, 15.094], [-1.474, -7.641, 15.121], [-5.336, -3.622, 15.092], [-1.077, -1.604, 15.123], [-5.49, 0.035, 16.318], [-3.547, -2.0, 16.284], [0.327, -6.003, 16.342], [-1.609, -4.0, 16.314], [0.2, -2.38, 17.544], [-4.072, -4.37, 17.572], [-1.771, -0.348, 17.567], [-2.154, -6.376, 17.582], [-0.323, -4.75, 18.893], [-4.645, -6.771, 18.83], [-2.247, -2.725, 18.837], [-4.25, -0.715, 18.782]]}, "structure_relaxed_in_r2scan": {"lattice_angstrom": [[-6.212, 0.0, 0.0], [1.553, -8.069, 0.0], [2.216, 0.317, 34.332]], "species": ["Al", "Al", "Al", "Al", "Al", "Al", "Al", "Al", "Al", "Al", "N", "N", "N", "N", "N", "N", "Al", "Al", "Al", "Al", "Al", "Al", "N", "N", "N", "N", "N", "N", "Al", "Al", "Al", "Al", "Al", "Al", "N", "N", "N", "N", "N", "N", "Al", "Al", "Al", "Al", "Al", "Al", "N", "N", "N", "N", "N", "N", "Al", "Al", "Al", "Al", "Al", "Al", "N", "N", "N", "N", "N", "N", "Al", "Al", "Al", "Al", "Al", "Al", "N", "N", "N", "N", "N", "N", "Al", "Al", "Al", "Al", "Al", "Al", "N", "N", "N", "N", "N", "N", "Al", "Al", "Al", "Al", "Al", "Al", "N", "N", "N", "N", "N", "N", "Al", "Al", "Al", "Al", "Al", "Al", "N", "N", "N", "N", "N", "N", "Al", "Al", "Al", "Al", "Al", "Al", "Al", "Al", "Al", "Al", "Al", "Al", "Al", "Al", "Al", "Al", "Al", "Al", "Al", "Al", "Al", "Al", "Al", "Al", "Al", "Al", "Al", "Al", "Al", "Al"], "cartesian_positions_angstrom": [[-0.428, -3.361, -14.158], [-2.953, -7.432, -14.06], [-4.756, -5.363, -14.117], [-2.515, -1.403, -14.131], [1.37, -8.177, -12.264], [-4.556, -2.76, -12.267], [-0.217, -5.402, -12.144], [-2.925, -5.258, -12.16], [-1.69, -2.763, -12.047], [-1.343, -7.881, -12.088], [-6.207, -0.003, -10.31], [-4.654, -2.689, -10.297], [0.007, -5.365, -10.237], [-1.545, -8.062, -10.218], [-3.109, -5.39, -10.241], [-1.55, -2.688, -10.18], [-4.662, -0.899, -9.698], [-4.656, -6.287, -9.685], [-1.536, -0.887, -9.646], [0.022, -3.578, -9.655], [-3.124, -3.593, -9.652], [-1.554, -6.264, -9.636], [-4.659, -0.898, -7.784], [-1.546, -0.892, -7.756], [-4.658, -6.283, -7.776], [0.01, -3.585, -7.758], [-3.111, -3.587, -7.758], [-1.551, -6.271, -7.75], [-3.107, -0.0, -7.174], [-6.205, 0.001, -7.168], [-1.55, -2.69, -7.175], [-4.657, -2.683, -7.165], [0.008, -5.379, -7.169], [-3.111, -5.38, -7.168], [-3.107, -5.379, -5.271], [-4.658, -2.686, -5.27], [0.003, -5.379, -5.272], [-1.552, -2.689, -5.275], [-3.106, 0.0, -5.275], [0.003, 0.001, -5.272], [-4.658, -6.276, -4.677], [0.001, -3.585, -4.679], [-1.552, -6.276, -4.681], [-3.105, -3.585, -4.679], [-4.657, -0.895, -4.676], [-1.552, -0.896, -4.681], [-4.659, -6.276, -2.781], [0.0, -3.586, -2.781], [-1.553, -6.276, -2.781], [-3.106, -3.586, -2.781], [-4.659, -0.897, -2.781], [-1.553, -0.897, -2.781], [-3.106, -5.38, -2.193], [-4.659, -2.69, -2.193], [0.0, -5.38, -2.193], [-1.553, -2.69, -2.193], [-3.106, 0.0, -2.193], [0.0, 0.0, -2.193], [-3.106, -5.38, -0.294], [-4.659, -2.69, -0.294], [0.0, -5.38, -0.294], [-1.553, -2.69, -0.294], [-3.106, 0.0, -0.294], [0.0, 0.0, -0.294], [-4.659, -6.276, 0.294], [0.0, -3.586, 0.294], [-1.553, -6.276, 0.294], [-3.106, -3.586, 0.294], [-4.659, -0.897, 0.294], [-1.553, -0.897, 0.294], [-4.659, -6.276, 2.193], [0.0, -3.586, 2.193], [-1.553, -6.276, 2.193], [-3.106, -3.586, 2.193], [-4.659, -0.897, 2.193], [-1.553, -0.897, 2.193], [-3.106, -5.38, 2.781], [-4.659, -2.69, 2.781], [0.0, -5.38, 2.781], [-1.553, -2.69, 2.781], [-3.106, 0.0, 2.781], [0.0, 0.0, 2.781], [-3.119, -5.384, 4.681], [-4.672, -2.693, 4.678], [-0.01, -5.382, 4.682], [-1.56, -2.693, 4.682], [-3.115, -0.008, 4.683], [-0.011, -0.003, 4.679], [-4.673, -6.284, 5.272], [-0.009, -3.591, 5.277], [-1.564, -6.282, 5.262], [-3.119, -3.587, 5.262], [-4.674, -0.903, 5.269], [-1.56, -0.902, 5.276], [-1.577, -6.29, 7.157], [-3.129, -3.586, 7.154], [-4.687, -0.908, 7.169], [-1.566, -0.906, 7.182], [-4.684, -6.29, 7.176], [-0.016, -3.598, 7.186], [-3.134, -0.015, 7.743], [-3.128, -5.377, 7.731], [-1.581, -2.706, 7.764], [-0.031, -5.398, 7.759], [-4.672, -2.694, 7.773], [-4.674, -8.078, 7.782], [-1.595, -8.097, 9.634], [-3.133, -5.366, 9.608], [-1.594, -2.717, 9.666], [-0.06, -5.416, 9.667], [-4.674, -2.686, 9.686], [-4.678, -8.072, 9.714], [-1.59, -0.916, 10.248], [-1.627, -6.31, 10.24], [-0.018, -3.611, 10.25], [-4.669, -6.255, 10.269], [-4.68, -0.902, 10.326], [-3.146, -3.614, 10.32], [-4.786, -4.931, 12.594], [-2.636, -6.715, 12.7], [-2.157, -0.733, 12.798], [-0.334, -2.843, 12.754], [-2.884, -3.306, 13.312], [-4.691, -1.132, 13.526], [-0.811, -5.185, 14.052], [1.182, -7.197, 14.013], [-3.266, -5.477, 15.146], [-1.385, -7.606, 15.181], [-5.151, -3.476, 15.111], [-0.938, -1.546, 15.183], [-5.341, 0.119, 16.383], [-3.383, -1.89, 16.387], [0.461, -5.928, 16.444], [-1.474, -3.901, 16.447], [0.356, -2.276, 17.59], [-3.921, -4.294, 17.626], [-1.604, -0.264, 17.698], [-2.021, -6.313, 17.681], [-0.164, -4.632, 18.938], [-4.487, -6.667, 18.939], [-2.096, -2.624, 18.934], [-4.094, -0.608, 18.952]]}}, {"contact_face": "(110)", "contact_strains_percent": [-2.8, -4.7], "area_angstrom2": 41.8, "formula": "Al74N45", "electron_barrier_eV": 2.44, "hole_barrier_eV": 3.17, "interface_energy_J_per_m2": 1.62, "rough_electron_barrier_at_the_opposite_face_eV": 2.0, "k_mesh": [6, 4, 1], "largest_force_eV_per_angstrom": 0.018, "relaxation_settled": true, "thickest_mixed_layer_angstrom": 0.0, "contact_atoms": 31, "contact_atoms_over_3.6_angstrom_from_the_semiconductors": 20, "structure_from_the_learned_potential": {"lattice_angstrom": [[0.0, 5.38, 0.0], [-7.765, -2.69, 0.0], [-3.558, -1.216, 34.395]], "species": ["Al", "Al", "Al", "Al", "Al", "Al", "Al", "Al", "Al", "N", "N", "N", "N", "N", "Al", "Al", "Al", "Al", "Al", "N", "N", "N", "N", "N", "Al", "Al", "Al", "Al", "Al", "N", "N", "N", "N", "N", "Al", "Al", "Al", "Al", "Al", "N", "N", "N", "N", "N", "Al", "Al", "Al", "Al", "Al", "N", "N", "N", "N", "N", "Al", "Al", "Al", "Al", "Al", "N", "N", "N", "N", "N", "Al", "Al", "Al", "Al", "Al", "N", "N", "N", "N", "N", "Al", "Al", "Al", "Al", "Al", "N", "N", "N", "N", "N", "Al", "Al", "Al", "Al", "Al", "N", "N", "N", "N", "N", "Al", "Al", "Al", "Al", "Al", "Al", "Al", "Al", "Al", "Al", "Al", "Al", "Al", "Al", "Al", "Al", "Al", "Al", "Al", "Al", "Al", "Al", "Al", "Al", "Al"], "cartesian_positions_angstrom": [[-4.775, 1.302, -14.255], [-4.776, -1.334, -14.246], [-0.859, 4.028, -14.181], [-0.863, 1.328, -14.181], [-3.05, 0.006, -12.292], [-6.333, 0.006, -12.274], [-7.457, 2.689, -12.191], [-1.86, 2.69, -12.154], [-4.616, 2.663, -12.066], [-3.108, -0.001, -10.324], [-6.213, -0.0, -10.32], [-7.755, 2.688, -10.29], [-1.56, 2.688, -10.272], [-4.661, 2.685, -10.201], [-1.553, 4.49, -9.683], [-7.764, -0.896, -9.679], [-4.66, -0.882, -9.668], [-6.221, 1.778, -9.644], [-3.101, 1.776, -9.639], [-1.555, 4.485, -7.799], [-7.762, -0.897, -7.797], [-4.659, -0.889, -7.789], [-6.218, 1.786, -7.774], [-3.102, 1.786, -7.771], [-1.549, 2.691, -7.169], [-4.66, 2.69, -7.17], [-0.005, 0.001, -7.167], [-6.214, -0.004, -7.158], [-3.104, -0.004, -7.158], [-6.213, -0.003, -5.278], [-3.106, -0.004, -5.278], [-4.66, 2.69, -5.285], [-0.002, 0.0, -5.284], [-1.551, 2.69, -5.285], [-0.002, 1.792, -4.67], [-4.66, -0.899, -4.67], [-6.213, 1.793, -4.673], [-1.553, 4.482, -4.67], [-3.106, 1.793, -4.674], [0.0, 1.793, -2.781], [-4.659, -0.897, -2.781], [-6.212, 1.793, -2.781], [-1.553, 4.483, -2.781], [-3.106, 1.793, -2.781], [-6.212, 0.0, -2.193], [-3.106, 0.0, -2.193], [-4.659, 2.69, -2.193], [0.0, 0.0, -2.193], [-1.553, 2.69, -2.193], [-6.212, 0.0, -0.294], [-3.106, 0.0, -0.294], [-4.659, 2.69, -0.294], [0.0, 0.0, -0.294], [-1.553, 2.69, -0.294], [0.0, 1.793, 0.294], [-4.659, -0.897, 0.294], [-6.212, 1.793, 0.294], [-1.553, 4.483, 0.294], [-3.106, 1.793, 0.294], [0.0, 1.793, 2.193], [-4.659, -0.897, 2.193], [-6.212, 1.793, 2.193], [-1.553, 4.483, 2.193], [-3.106, 1.793, 2.193], [-6.212, 0.0, 2.781], [-3.106, 0.0, 2.781], [-4.659, 2.69, 2.781], [0.0, 0.0, 2.781], [-1.553, 2.69, 2.781], [-6.211, 0.001, 4.695], [-3.104, 0.001, 4.693], [-4.657, 2.688, 4.689], [-0.001, -0.001, 4.689], [-1.553, 2.69, 4.69], [-0.002, 1.791, 5.259], [-4.656, -0.899, 5.258], [-6.212, 1.798, 5.26], [-1.552, 4.482, 5.263], [-3.104, 1.795, 5.264], [-4.656, -0.902, 7.173], [-7.764, -0.902, 7.174], [-6.211, 1.804, 7.178], [-1.554, 4.482, 7.182], [-3.1, 1.797, 7.184], [-6.211, 0.006, 7.708], [-3.109, 0.002, 7.732], [-1.542, 2.69, 7.747], [-0.006, 5.378, 7.748], [-4.654, 2.687, 7.744], [-6.203, 0.016, 9.607], [-3.134, 0.001, 9.648], [-1.516, 2.684, 9.672], [-0.026, 5.373, 9.68], [-4.645, 2.682, 9.684], [-4.684, -0.899, 10.198], [-7.718, -0.901, 10.243], [-6.222, 1.795, 10.253], [-1.593, 4.478, 10.265], [-3.073, 1.79, 10.269], [-6.378, -1.276, 12.75], [-2.496, 4.094, 12.832], [-2.484, 1.406, 12.889], [-6.387, 1.419, 12.918], [-4.442, 0.073, 14.24], [-0.554, 2.767, 14.27], [-0.544, 0.089, 14.295], [-4.444, 2.78, 14.299], [-6.378, -1.244, 15.766], [-2.505, 1.439, 15.788], [-6.379, 1.438, 15.787], [-2.484, 4.132, 15.761], [-0.554, 2.791, 17.205], [-4.44, 2.796, 17.203], [-0.547, 0.106, 17.21], [-4.437, 0.101, 17.196], [-2.504, 4.146, 18.705], [-6.355, -1.234, 18.766], [-2.519, 1.456, 18.74], [-6.359, 1.456, 18.724]]}, "structure_relaxed_in_r2scan": {"lattice_angstrom": [[0.0, 5.38, 0.0], [-7.765, -2.69, 0.0], [-3.504, -1.166, 34.386]], "species": ["Al", "Al", "Al", "Al", "Al", "Al", "Al", "Al", "Al", "N", "N", "N", "N", "N", "Al", "Al", "Al", "Al", "Al", "N", "N", "N", "N", "N", "Al", "Al", "Al", "Al", "Al", "N", "N", "N", "N", "N", "Al", "Al", "Al", "Al", "Al", "N", "N", "N", "N", "N", "Al", "Al", "Al", "Al", "Al", "N", "N", "N", "N", "N", "Al", "Al", "Al", "Al", "Al", "N", "N", "N", "N", "N", "Al", "Al", "Al", "Al", "Al", "N", "N", "N", "N", "N", "Al", "Al", "Al", "Al", "Al", "N", "N", "N", "N", "N", "Al", "Al", "Al", "Al", "Al", "N", "N", "N", "N", "N", "Al", "Al", "Al", "Al", "Al", "Al", "Al", "Al", "Al", "Al", "Al", "Al", "Al", "Al", "Al", "Al", "Al", "Al", "Al", "Al", "Al", "Al", "Al", "Al", "Al"], "cartesian_positions_angstrom": [[-4.77, 1.286, -14.27], [-4.785, -1.356, -14.248], [-0.859, 4.02, -14.155], [-0.885, 1.309, -14.144], [-3.06, 0.015, -12.267], [-6.321, 0.024, -12.241], [-7.454, 2.685, -12.149], [-1.853, 2.698, -12.117], [-4.629, 2.646, -12.048], [-3.103, 0.003, -10.293], [-6.212, 0.003, -10.283], [-7.758, 2.694, -10.253], [-1.556, 2.692, -10.237], [-4.659, 2.691, -10.168], [-1.553, 4.493, -9.68], [-7.76, -0.892, -9.676], [-4.657, -0.878, -9.668], [-6.219, 1.783, -9.646], [-3.099, 1.779, -9.643], [-1.555, 4.486, -7.773], [-7.761, -0.896, -7.771], [-4.657, -0.887, -7.765], [-6.218, 1.788, -7.753], [-3.1, 1.787, -7.751], [-1.548, 2.692, -7.175], [-4.659, 2.692, -7.179], [-0.004, 0.002, -7.173], [-6.212, -0.002, -7.165], [-3.104, -0.002, -7.164], [-6.212, -0.001, -5.268], [-3.105, -0.002, -5.268], [-4.659, 2.691, -5.276], [-0.001, 0.001, -5.273], [-1.551, 2.692, -5.274], [-0.001, 1.793, -4.679], [-4.659, -0.898, -4.679], [-6.212, 1.794, -4.682], [-1.552, 4.483, -4.678], [-3.106, 1.794, -4.682], [0.0, 1.793, -2.781], [-4.659, -0.897, -2.781], [-6.212, 1.793, -2.781], [-1.553, 4.483, -2.781], [-3.106, 1.793, -2.781], [-6.212, 0.0, -2.193], [-3.106, 0.0, -2.193], [-4.659, 2.69, -2.193], [0.0, 0.0, -2.193], [-1.553, 2.69, -2.193], [-6.212, 0.0, -0.294], [-3.106, 0.0, -0.294], [-4.659, 2.69, -0.294], [0.0, 0.0, -0.294], [-1.553, 2.69, -0.294], [0.0, 1.793, 0.294], [-4.659, -0.897, 0.294], [-6.212, 1.793, 0.294], [-1.553, 4.483, 0.294], [-3.106, 1.793, 0.294], [0.0, 1.793, 2.193], [-4.659, -0.897, 2.193], [-6.212, 1.793, 2.193], [-1.553, 4.483, 2.193], [-3.106, 1.793, 2.193], [-6.212, 0.0, 2.781], [-3.106, 0.0, 2.781], [-4.659, 2.69, 2.781], [0.0, 0.0, 2.781], [-1.553, 2.69, 2.781], [-6.216, -0.0, 4.682], [-3.109, -0.001, 4.681], [-4.661, 2.686, 4.678], [-0.005, -0.003, 4.678], [-1.557, 2.688, 4.68], [-0.005, 1.789, 5.27], [-4.662, -0.901, 5.268], [-6.216, 1.796, 5.272], [-1.557, 4.48, 5.274], [-3.109, 1.793, 5.275], [-4.668, -0.907, 7.163], [-7.771, -0.906, 7.168], [-6.22, 1.8, 7.172], [-1.564, 4.477, 7.176], [-3.109, 1.792, 7.178], [-6.217, 0.001, 7.74], [-3.124, -0.006, 7.758], [-1.548, 2.683, 7.772], [-0.016, 5.374, 7.773], [-4.662, 2.685, 7.774], [-6.215, 0.014, 9.621], [-3.155, -0.012, 9.654], [-1.523, 2.675, 9.678], [-0.039, 5.362, 9.688], [-4.653, 2.676, 9.693], [-4.705, -0.912, 10.278], [-7.725, -0.916, 10.29], [-6.23, 1.792, 10.278], [-1.611, 4.47, 10.282], [-3.083, 1.776, 10.29], [-6.341, -1.266, 12.707], [-2.478, 4.115, 12.838], [-2.464, 1.412, 12.858], [-6.336, 1.431, 12.923], [-4.402, 0.078, 14.253], [-0.522, 2.777, 14.268], [-0.507, 0.106, 14.294], [-4.41, 2.79, 14.342], [-6.35, -1.226, 15.759], [-2.46, 1.454, 15.782], [-6.35, 1.458, 15.789], [-2.435, 4.15, 15.768], [-0.514, 2.812, 17.221], [-4.401, 2.814, 17.21], [-0.51, 0.125, 17.218], [-4.4, 0.126, 17.196], [-2.456, 4.175, 18.679], [-6.299, -1.212, 18.754], [-2.49, 1.486, 18.733], [-6.319, 1.488, 18.681]]}}], "run_times": ["structure search with the learned potential PET-MAD, 6 runs (72 to 181 atoms): 444 to 1,104 s each on 16 vCPUs (AMD EPYC).", "r²SCAN relaxation in our DFT code, 4 runs (119 to 181 atoms): 162 to 274 s each on 16 vCPUs (AMD EPYC, Intel Xeon).", "r²SCAN single point in our DFT code (178 atoms): 583 s on 16 vCPUs (Intel Xeon).", "r²SCAN single point in our DFT code, 3 runs (119 to 181 atoms): 56 to 278 s each on 16 vCPUs (AMD EPYC, Intel Xeon)."]}